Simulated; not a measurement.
{"subject": "A step of wet etching: the Si–H bond of Si(SiH₃)₃–H, attacked in water by OH⁻, with no further water molecules", "context": "The cluster is a free molecule that stands for one site of silicon, with no lattice to hold it. The etchant is met in TMAH, KOH and ammonia baths. Clusters and etchants are crossed systematically, so this needn't be a workable etch, and one step's rate isn't a film's etch rate.", "cluster_smiles": "[SiH3][Si:1]([SiH3])([SiH3])[H:2]", "etchant_smiles": "[OH-:3]", "numbered_atoms": "1 is the centre, 2 leaves it, and 3 or an atom like it attacks. Protons on N, O, S and halogens are free to move, so the names are of the starting forms.", "total_charge": -1, "method": {"search": "A learned potential (OrbMol-v2), with a correction for the solvent that we fitted to DFT, searched at random for the complexes, intermediates and saddles, with protons passing directly or by way of the other molecules. It kept only paths on which the named etchant breaks the named bond, though a water may bind the centre too, and which leave the cluster's other bonds whole. So an attack by another of the molecules, on another bond or on a capping group may be faster. Most of that search ran on a quicker network that we taught to copy the potential, which then refined the lowest. All structures are closed shells, so no path by way of radicals, or of the solid's own electrons and holes, was searched.", "structures_and_vibrations": "B3LYP-D4 in PySCF, in a C-PCM continuum of water with SMD's radii (but at least 2 Å for metals), then converged the lowest candidates, followed each saddle downhill to both its ends by relaxations in short steps, and gave the vibrations, by differences of its forces. Its basis is def2-SVP on H to F, and def2-TZVP on heavier atoms without the main groups' f functions, with diffuse functions on N, chalcogens and halogens. Every structure, vibration and energy here is from DFT or beyond. ", "energies": "Final energies are single points by PySCF, in the def2-TZVPD basis with density fitting, in SMD's continuum of water at 25 °C, with SMD18's radii for Br and I and at least 2 Å for each metal. Elements past Kr have def2's scalar-relativistic core potentials, and there is no other relativity, no spin–orbit coupling and no counterpoise correction. The second continuum is C-PCM, with 1.2 times the van der Waals radii (1.32 Å for H, and at least 2.4 Å for metals) and no surface tensions. The values in a vacuum are on the same structures. There most ions with two or more negative charges don't bind their last electrons, which only the basis holds in. CCSD(T) is a composite estimate of its basis limit in a vacuum, with ωB97M-V's solvation energy added: Hartree–Fock in quadruple zeta, MP2's correlation extrapolated from triple and quadruple zeta (both by PySCF), and Psi4's DLPNO-CCSD(T) less its local MP2 in triple zeta, with its normal cut-offs, but for a tight one on pairs and looser ones on triples. The bases are jun-cc-pV(n+d)Z for H, B to F and Al to Cl, cc-pwCVnZ for the d block, and aug-cc-pwCVnZ less its highest diffuse shell for the heavier p block, with core potentials from Cu on. The d block's outer cores and the heavier p block's d shells are correlated, and other cores are frozen. On 14 small reactions of ours, the local approximation was 0.014 eV (0.6% of their mean size) from canonical CCSD(T) on average, and at most 0.04 eV (3%), and bound every complex a little too weakly.", "charges_and_bond_orders": "Charges, Wiberg's bond orders (both in intrinsic atomic orbitals) and frontier levels are ωB97M-V's in SMD. Atoms are numbered by their lines in that point's own structure, and angles are in degrees.", "free_energies": "A free energy adds to each method's energy the zero-point and thermal terms of a rigid rotor and harmonic oscillator, with Grimme's free-rotor entropy for soft modes, at 1 mol/L. Each state is the lowest arrangement that was found for it, with no symmetry number or entropy of conformers, so values are for one bond. Changes of conformer and of hydrogen bonds, the moves of protons away from an intermediate's centre or within the reactants' and products' complexes, and a metal's uptake of water are all taken to be fast.", "barriers_and_rates": "The barrier is the largest rise in free energy along the path, from the separate reactants, their complex, or any intermediate that is reached before that rise's top. B3LYP-D4, with estimated thermal terms, judges which minima off the path are so reached. But where such a minimum seemed deep enough to raise the barrier, and its way in lay within about 30 kJ/mol of that top, ωB97M-V at 25 °C settles it for all methods. Every method's barrier is along the path that is lowest by ωB97M-V, which needn't be its own lowest. Rates are Eyring's, with no tunnelling or recrossing. The continuum is that of pure water at 25 °C at every temperature, which is a rough stand-in for a hot or concentrated bath, and its own entropy is counted in the energy. Bringing molecules together costs a gas's entropy here, so a barrier from the separate reactants probably grows too fast with temperature, by roughly 15 kJ/mol in 100 K, and these rates give no reliable activation energy."}, "known_errors": "These calculations missed their check against measurements, in every method. On 31 measured rates of molecules in water, ωB97M-V's barriers are 13 kJ/mol (17%) off on average, which is over a hundredfold in rate. It orders 49 of 53 clearly different pairs of molecules' rates rightly, but its differences are about as far off as the measured ones are large. Against 19 etch rates of Si, Ge and their compounds, each taken as one site's barrier, it's 27 kJ/mol (30%) off, and orders only 16 of 21 clear pairs rightly, so it doesn't predict selectivities. Its 22 activation energies are 30 kJ/mol (51%) too low on average. No molecule tested an oxidation, fluoride's attack on Si, or any bond of Si or Ge but Si–O, and nothing tested HfO₂, ZrO₂, a low-k film or any III–V compound but AlN. For Si–Si and Si–H bonds, ωB97M-V's barriers are 4 kJ/mol (5%) off on average against five etch rates of silicon, in baths with no oxidant. The continuum alone hydrates a small ion too weakly, so with few waters the separate reactants lie too high, by tens of kJ/mol where there are none, and the levels above them are too low. The barrier can still be much higher, with so little water to carry a proton or hydrate the group that leaves. Water's own path also runs in such a bath, so a barrier above water's doesn't mean that this etchant slows the step. In our own tests, three new searches in place of the one, with an earlier and less thorough way of following them up, moved 102 barriers by 4 kJ/mol (6%) on average, 13 of them by over 10, and by at most 26. Converging and vibrating the structures again in a triple-zeta basis on every atom moved 21 smaller cases' barriers by 1.2 kJ/mol (1.4%) on average, and by at most 4. The forces leave out the grid's response. Adding it, on a finer grid, moved 34 structures' free energies by 0.3 kJ/mol on average (0.4% of a typical barrier), and by at most 3.", "separate_reactants": {"about": "The zero of every level is the cluster alone at 1 mol/L, and the etchant together with its waters at 1 mol/L, each in the continuum.", "cluster": {"centre": "Si2", "centre's_charge": -0.0, "centre's_neighbours": [{"atoms": "Si2–H8", "group": "H, which leaves", "length_ang": 1.491, "bond_order": 0.96, "charge": -0.09}, {"atoms": "Si2–Si1", "group": "SiH₃", "length_ang": 2.346, "bond_order": 1.0, "charge": 0.41, "angle_from_the_leaving_atom": 109}, {"atoms": "Si2–Si3", "group": "SiH₃", "length_ang": 2.346, "bond_order": 1.0, "charge": 0.41, "angle_from_the_leaving_atom": 109}, {"atoms": "Si2–Si4", "group": "SiH₃", "length_ang": 2.346, "bond_order": 1.0, "charge": 0.41, "angle_from_the_leaving_atom": 109}], "highest_filled_eV": -9.767, "lowest_empty_eV": 1.078}, "etchant_with_its_waters": {"molecules": "OH⁻", "highest_filled_eV": -9.125}}, "mechanism": "associative: the centre takes a new group, and the bond breaks afterwards", "lowest_path_found": [{"point": "the reactants' complex", "molecules": "Si₄H₁₀ + OH⁻", "free_energy_at_25_C_kJ_per_mol": {"ωB97M-V": 16.8, "PBE0-D3(BJ)": 17.7, "r²SCAN-D4": 15.0, "LC-ωPBE-D3(BJ)": 19.0, "CCSD(T)": 17.6, "ωB97M-V in C-PCM": 20.4}, "energy_without_thermal_terms_by_ωB97M-V_kJ_per_mol": -7.8, "centre": "Si2", "centre's_charge": -0.0, "centre's_neighbours": [{"atoms": "Si2–H5", "group": "H, which leaves", "length_ang": 1.491, "bond_order": 0.96, "charge": -0.09}, {"atoms": "Si2–Si1", "group": "SiH₃", "length_ang": 2.346, "bond_order": 1.0, "charge": 0.41, "angle_from_the_leaving_atom": 109}, {"atoms": "Si2–Si3", "group": "SiH₃", "length_ang": 2.346, "bond_order": 1.0, "charge": 0.41, "angle_from_the_leaving_atom": 109}, {"atoms": "Si2–Si4", "group": "SiH₃", "length_ang": 2.345, "bond_order": 1.0, "charge": 0.41, "angle_from_the_leaving_atom": 109}]}, {"point": "held point 1", "what": "No lower saddle was found for this part, in which Si2–O6 forms. In its place this is the structure relaxed with Si2–O6 held apart, from which DFT falls to the bonded side when it's let go.", "force_left_on_that_bond_eV_per_ang": 0.02, "free_energy_at_25_C_kJ_per_mol": {"ωB97M-V": 28.3, "PBE0-D3(BJ)": 33.4, "r²SCAN-D4": 26.6, "LC-ωPBE-D3(BJ)": 34.1, "CCSD(T)": 31.3, "ωB97M-V in C-PCM": 25.2}, "energy_without_thermal_terms_by_ωB97M-V_kJ_per_mol": -6.5, "centre": "Si2", "centre's_charge": 0.01, "centre's_neighbours": [{"atoms": "Si2–H5", "group": "H, which leaves", "length_ang": 1.496, "bond_order": 0.94, "charge": -0.11}, {"atoms": "Si2–Si1", "group": "SiH₃", "length_ang": 2.346, "bond_order": 1.0, "charge": 0.43, "angle_from_the_leaving_atom": 108}, {"atoms": "Si2–Si3", "group": "SiH₃", "length_ang": 2.349, "bond_order": 1.0, "charge": 0.42, "angle_from_the_leaving_atom": 107}, {"atoms": "Si2–Si4", "group": "SiH₃", "length_ang": 2.349, "bond_order": 1.0, "charge": 0.41, "angle_from_the_leaving_atom": 107}, {"atoms": "Si2–O6", "group": "OH", "length_ang": 3.369, "bond_order": 0, "charge": -1.25, "hydrogen_bonds_accepted": 0, "angle_from_the_leaving_atom": 179}]}, {"point": "intermediate 1", "what": "an adduct", "molecules": "Si₄H₁₁O⁻", "free_energy_at_25_C_kJ_per_mol": {"ωB97M-V": -18.3, "PBE0-D3(BJ)": -17.2, "r²SCAN-D4": -19.8, "LC-ωPBE-D3(BJ)": -2.0, "CCSD(T)": -7.5, "ωB97M-V in C-PCM": -50.8}, "energy_without_thermal_terms_by_ωB97M-V_kJ_per_mol": -55.2, "centre": "Si2", "centre's_charge": 0.55, "centre's_neighbours": [{"atoms": "Si2–H5", "group": "H, which leaves", "length_ang": 1.487, "bond_order": 0.89, "charge": -0.16}, {"atoms": "Si2–Si1", "group": "SiH₃", "length_ang": 2.852, "bond_order": 0.45, "charge": -0.05, "angle_from_the_leaving_atom": 77}, {"atoms": "Si2–Si3", "group": "SiH₃", "length_ang": 2.332, "bond_order": 0.96, "charge": 0.32, "angle_from_the_leaving_atom": 118}, {"atoms": "Si2–Si4", "group": "SiH₃", "length_ang": 2.332, "bond_order": 0.96, "charge": 0.32, "angle_from_the_leaving_atom": 118}, {"atoms": "Si2–O6", "group": "OH", "length_ang": 1.75, "bond_order": 0.54, "charge": -0.97, "hydrogen_bonds_accepted": 0, "angle_from_the_leaving_atom": 94}]}, {"point": "saddle 1", "what": "Between the two ends of its descents, Si2–H5 breaks and H16 moves from O6 to H5.", "unstable_mode_per_cm": "330i", "that_mode_mostly_changes": ["Si2–H5", "H5–H16"], "free_energy_at_25_C_kJ_per_mol": {"ωB97M-V": 27.6, "PBE0-D3(BJ)": 27.8, "r²SCAN-D4": 22.3, "LC-ωPBE-D3(BJ)": 36.4, "CCSD(T)": 37.0, "ωB97M-V in C-PCM": -6.4}, "energy_without_thermal_terms_by_ωB97M-V_kJ_per_mol": -3.1, "centre": "Si2", "centre's_charge": 0.49, "centre's_neighbours": [{"atoms": "Si2–H5", "group": "H, which leaves", "length_ang": 2.433, "bond_order": 0.16, "charge": -0.63}, {"atoms": "Si2–Si1", "group": "SiH₃", "length_ang": 2.344, "bond_order": 0.95, "charge": 0.34, "angle_from_the_leaving_atom": 78}, {"atoms": "Si2–Si3", "group": "SiH₃", "length_ang": 2.341, "bond_order": 0.96, "charge": 0.34, "angle_from_the_leaving_atom": 77}, {"atoms": "Si2–Si4", "group": "SiH₃", "length_ang": 2.359, "bond_order": 0.91, "charge": 0.33, "angle_from_the_leaving_atom": 170}, {"atoms": "Si2–O6", "group": "OH", "length_ang": 1.687, "bond_order": 0.71, "charge": -0.94, "hydrogen_bonds_accepted": 0, "angle_from_the_leaving_atom": 69}], "other_changing_bonds": [{"atoms": "H5–H16", "length_ang": 1.624, "bond_order": 0.12}]}, {"point": "the products' complex", "molecules": "Si₄H₉O⁻ + H₂", "free_energy_at_25_C_kJ_per_mol": {"ωB97M-V": -71.2, "PBE0-D3(BJ)": -66.9, "r²SCAN-D4": -82.0, "LC-ωPBE-D3(BJ)": -62.2, "CCSD(T)": -71.7, "ωB97M-V in C-PCM": -93.1}, "energy_without_thermal_terms_by_ωB97M-V_kJ_per_mol": -82.0, "centre": "Si2", "centre's_charge": 0.65, "centre's_neighbours": [{"atoms": "Si2–H5", "group": "H₂, which leaves", "length_ang": 4.634, "bond_order": 0, "charge": 0.0}, {"atoms": "Si2–Si1", "group": "SiH₃", "length_ang": 2.369, "bond_order": 0.9, "charge": 0.27}, {"atoms": "Si2–Si3", "group": "SiH₃", "length_ang": 2.37, "bond_order": 0.89, "charge": 0.27}, {"atoms": "Si2–Si4", "group": "SiH₃", "length_ang": 2.369, "bond_order": 0.9, "charge": 0.27}, {"atoms": "Si2–O6", "group": "O", "length_ang": 1.599, "bond_order": 1.01, "charge": -1.22, "hydrogen_bonds_accepted": 0}], "imaginary_modes_counted_as_real_per_cm": ["32i"]}], "barrier": {"at_25_C_kJ_per_mol": {"ωB97M-V": 46.0, "PBE0-D3(BJ)": 45.0, "r²SCAN-D4": 42.1, "LC-ωPBE-D3(BJ)": 38.4, "CCSD(T)": 44.5, "ωB97M-V in C-PCM": 44.4}, "range_over_the_methods_kJ_per_mol": 7.6, "that_range_as_percent_of_ωB97M-V's_barrier": 17, "by_ωB97M-V_it_runs": "from intermediate 1 to saddle 1", "its_parts_by_ωB97M-V_kJ_per_mol": {"energy_in_a_vacuum": 71.2, "the_continuum": -19.1, "zero_point_energy": -7.8, "thermal_enthalpy": -1.8, "minus_T_times_entropy": 3.5}, "the_same_rise_by_the_structures'_B3LYP-D4_kJ_per_mol": 48.4}, "rates": [{"celsius": 25, "barrier_by_ωB97M-V_kJ_per_mol": 46.0, "log10_of_the_rate_per_second_with_1_mol_per_L_of_etchant": {"ωB97M-V": 4.7, "PBE0-D3(BJ)": 4.9, "r²SCAN-D4": 5.4, "LC-ωPBE-D3(BJ)": 6.1, "CCSD(T)": 5.0, "ωB97M-V in C-PCM": 5.0}}, {"celsius": 80, "barrier_by_ωB97M-V_kJ_per_mol": 46.6, "log10_of_the_rate_per_second_with_1_mol_per_L_of_etchant": {"ωB97M-V": 6.0, "PBE0-D3(BJ)": 6.1, "r²SCAN-D4": 6.5, "LC-ωPBE-D3(BJ)": 6.6, "CCSD(T)": 6.2, "ωB97M-V in C-PCM": 6.2}}], "net_reaction": {"about": "That bond's reaction with the neutral reagent, between separate molecules in the continuum with no explicit water, each at 1 mol/L but for water, which is pure. Against eight measured equilibria, ωB97M-V's net reactions are 28 kJ/mol (109%) too favourable for the four in which HF replaces a borate's OH, and 6 (47%) off on average for the rest.", "smiles": "O + [SiH3][SiH]([SiH3])[SiH3] >> O[Si]([SiH3])([SiH3])[SiH3] + [H][H]", "free_energy_at_25_C_kJ_per_mol": {"ωB97M-V": -34.3, "PBE0-D3(BJ)": -27.4, "r²SCAN-D4": -38.5, "LC-ωPBE-D3(BJ)": -30.3, "CCSD(T)": -31.4, "ωB97M-V in C-PCM": -41.6}, "energy_without_thermal_terms_by_ωB97M-V_kJ_per_mol": -20.8}, "other_saddles_or_held_points": {"about": "These are the structures' own B3LYP-D4 energies, with no thermal terms, above the reactants' complex. None is on the paths above.", "list": [{"between": ["intermediate 1", "an intermediate with the bond broken and a new group on the centre"], "is_a_saddle": false, "energy_kJ_per_mol": 39.7, "changing_bonds_ang": ["Si–H 3.42"]}]}, "starts_in_the_search": 16888, "series": ["Si–H, with H or SiH₃ on the centre, in which what changes is the number of SiH₃ groups on the centre", "Si–H, with OH or SiH₃ on the centre, in which what changes is the number of SiH₃ groups on the centre", "Si–H, with F or SiH₃ on the centre, in which what changes is the number of SiH₃ groups on the centre", "Si–H, with SiH₃ or GeH₃ on the centre, in which what changes is the number of GeH₃ groups on the centre", "M–H with three M′H₃ groups, in which what changes is the elements M and M′", "Si–H, with SiH₃ or OSiH₃ on the centre, in which what changes is the number of OSiH₃ groups on the centre", "Si(SiH₃)₃–H with each etchant"], "structures_ang": {"the separate cluster": ["Si -0.854 -2.035 -0.219", "Si -0.554 0.232 0.304", "Si -0.176 1.452 -1.663", "Si 1.281 0.477 1.745", "H 0.366 -2.557 -0.890", "H -1.093 -2.835 1.012", "H -2.010 -2.222 -1.136", "H -1.780 0.748 0.977", "H 1.048 0.942 -2.337", "H 0.017 2.896 -1.365", "H -1.322 1.314 -2.602", "H 1.491 1.907 2.096", "H 1.077 -0.292 3.001", "H 2.510 -0.028 1.078"], "the reactants' complex": ["Si 2.319 -1.290 0.366", "Si 0.069 -0.694 0.664", "Si -1.122 -1.202 -1.292", "Si -0.049 1.584 1.210", "H -0.495 -1.491 1.791", "O -2.398 2.565 -1.707", "H 3.111 -1.009 1.593", "H 2.448 -2.736 0.044", "H 2.899 -0.506 -0.757", "H -2.567 -0.890 -1.145", "H -0.985 -2.653 -1.595", "H -0.574 -0.433 -2.439", "H 0.671 1.830 2.489", "H 0.595 2.396 0.147", "H -1.457 2.032 1.373", "H -2.466 2.497 -0.744"], "held point 1": ["Si 2.236 -0.512 0.235", "Si 0.175 -0.288 -0.862", "Si -1.474 -1.654 0.103", "Si -0.532 1.952 -0.920", "H 0.359 -0.736 -2.277", "O -0.208 0.686 2.341", "H 2.156 -1.473 1.365", "H 2.728 0.792 0.749", "H 3.266 -1.029 -0.713", "H -2.106 -2.515 -0.938", "H -2.554 -0.845 0.725", "H -0.901 -2.553 1.138", "H -1.781 2.148 -0.138", "H -0.813 2.372 -2.322", "H 0.509 2.865 -0.380", "H -1.059 0.790 1.894"], "intermediate 1": ["Si -0.748 -0.387 1.903", "Si 0.948 -0.330 -0.389", "Si 0.684 1.954 -0.002", "Si -0.981 -1.278 -1.293", "H 1.736 -1.128 0.587", "O 2.156 -0.438 -1.651", "H -0.086 0.215 3.133", "H -2.162 0.138 2.086", "H -0.931 -1.815 2.389", "H 1.185 2.377 1.338", "H -0.752 2.342 -0.088", "H 1.405 2.834 -0.983", "H -0.870 -1.646 -2.745", "H -2.121 -0.322 -1.205", "H -1.392 -2.535 -0.605", "H 1.928 0.018 -2.476"], "saddle 1": ["Si 1.357 1.069 1.302", "Si -0.304 -0.215 0.260", "Si 0.647 -1.369 -1.542", "Si -1.921 1.268 -0.605", "H 1.050 -1.915 1.354", "O -1.241 -1.153 1.303", "H 1.240 0.979 2.785", "H 1.263 2.524 0.964", "H 2.723 0.627 0.914", "H 2.132 -1.407 -1.452", "H 0.145 -2.770 -1.598", "H 0.314 -0.754 -2.866", "H -2.577 2.101 0.446", "H -3.013 0.575 -1.350", "H -1.275 2.211 -1.563", "H -0.540 -1.773 1.649"], "the products' complex": ["Si -0.747 -1.834 -0.099", "Si -1.068 0.487 0.256", "Si -0.215 0.824 2.442", "Si 0.541 1.549 -1.120", "H 1.589 -1.300 -3.093", "O -2.573 0.980 0.036", "H -1.139 -2.264 -1.473", "H 0.671 -2.252 0.099", "H -1.570 -2.651 0.843", "H -0.181 2.266 2.828", "H -1.031 0.132 3.485", "H 1.180 0.311 2.579", "H 0.280 1.355 -2.576", "H 0.571 3.025 -0.893", "H 1.922 1.048 -0.857", "H 1.768 -1.676 -2.456"]}, "run_times": ["search by a learned potential (OrbMol-v2) plus a model of solvation, 3 runs (14 to 16 atoms): 21 to 1,186 s each on 16 vCPUs (AMD EPYC).", "convergence of saddles, with the descents to their ends, by B3LYP-D4 in C-PCM water, in PySCF, 4 runs (16 atoms): 178 to 590 s each on 4 vCPUs (AMD EPYC, Intel Xeon).", "relaxation of the lowest candidates by B3LYP-D4 in C-PCM water, in PySCF, 8 runs (2 to 16 atoms): 12 to 323 s each on 4 vCPUs (AMD EPYC, Intel Xeon).", "vibrations by B3LYP-D4 in C-PCM water, in PySCF, 7 runs (14 to 16 atoms): 98 to 220 s each on 16 vCPUs (AMD EPYC, Intel Xeon).", "search by a learned potential (OrbMol-v2) plus a model of solvation, 3 runs (2 to 3 atoms): 10 to 15 s each on 4 vCPUs (AMD EPYC).", "vibrations by B3LYP-D4 in C-PCM water, in PySCF, 3 runs (2 to 3 atoms): 4 to 7 s each on 4 vCPUs (AMD EPYC).", "def2-TZVPD single points in PySCF, in four functionals in SMD water, and in ωB97M-V also in C-PCM and a vacuum, 10 runs (2 to 16 atoms): 5 to 241 s each on 4 vCPUs (AMD EPYC)."]}